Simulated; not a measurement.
{"formula": "BiIBr4", "space_group": "C2/c", "property": "refractive index and optical absorption", "method": {"name": "r²SCAN with spin–orbit coupling, by independent particles, with the shift that would give HSE06's gap without the coupling, and without excitons, local fields or phonons", "program": "dft", "known_error": "In our tests it missed 15 measured gaps of compounds of Tl, Pb or Bi by 0.4 eV on average, mostly too low, and eight refractive indices were 4% too high."}, "notes": ["Each transition is smeared by 0.1 eV, which limits how well an onset is placed.", "Local fields would lower the index and the absorption most for light polarised perpendicular to its layers. In our tests on four layered semiconductors, that index less the one within the layers was 0.2 to 0.6 too high, so a large birefringence may be half the real one, and a small one many times too small or of the wrong sign.", "The remaining notes are on the crystal's structure and ground state.", "The gap of a halide in r²SCAN+rVV10 is typically 25 to 35% too narrow, by our tests.", "With spin–orbit coupling a gap in r²SCAN+rVV10 is usually too narrow, so it needn't be nearer the real one than the gap without."], "caution": "The crystal's structure or ground state is in some doubt; see the notes after the results.", "structure": {"cell": {"a": 6.532, "b": 20.442, "c": 6.994, "beta": 92.8}, "sites": [["Bi", "4e", 0, 0.0588, 0.25], ["I", "4e", 0, 0.6652, 0.25], ["Br", "8f", 0.162, 0.1623, 0.0061], ["Br", "8f", 0.2576, 0.036, 0.5937]], "relaxed_in": "r²SCAN+rVV10", "starting_structure": "a calculated one from the Alexandria database"}, "values": {"refractive_index_at_long_wavelengths": 2.29, "electronic_permittivity": 5.26, "refractive_index_at_589_nm": 2.55, "refractive_index_at_589_nm_by_polarisation": {"along b": 2.34, "at 41° from c": 2.34, "at 44° from a": 2.92}, "birefringence_at_long_wavelengths": 0.486, "birefringence_at_589_nm": 0.583, "abbe_number": null, "onset_of_direct_absorption_at_1_per_μm_eV": 2.35, "onset_above_band_gap_eV": 0.28, "onset_of_direct_absorption_at_10_per_μm_eV": 2.91, "direct_absorption_at_589_nm_per_μm": 0, "efficiency_of_an_ideal_solar_cell_0.5_μm_thick_by_direct_absorption_percent": 13.9}, "ground_state": {"method": "r²SCAN+rVV10", "program": "dft", "energy_above_hull_meV_per_atom": 50, "magnetic_order": "none"}, "notes_on_the_results": {"notes": ["Every transition is moved up by 0.60 eV, which without the coupling would make the least direct gap 2.86 eV, as in HSE06. The coupling narrows r²SCAN's least direct gap by 0.65 eV, to 1.60 eV, which the shift makes 2.21 eV. It narrows r²SCAN's band gap by 0.62 eV, and the same change turns the 2.69 eV in HSE06 into 2.07 eV.", "Some polarisation reaches 1 per μm at 2.29 eV, and at 2.69 eV all of them do, a spread of 0.39 eV. The first polarisation lies at 19° from a and the last at 43° from c, 69° apart.", "Up to 9 eV, the mean ε₂, smoothed by 0.1 eV, has a peak of 9.7 at 4.4 eV.", "The mean index rises by 0.2602 from 656 to 486 nm, for an Abbe number of 6.0, which doesn't count, since the crystal absorbs at or near those wavelengths.", "Sunlight (AM1.5G) offers 13.1 mA/cm² above the band gap of 2.07 eV, of which a film 500 nm thick on a mirror, with no reflection at its front, absorbs 8.6 by direct transitions. With only the radiative loss of a perfect absorber with that gap, a film's efficiency would be 13.9%.", "Without the coupling, by the same functional and shift, absorption would reach 1 per μm at 3.05 eV, which is 0.36 eV above its band gap of 2.69 eV; the spread between polarisations would be 0.15 eV; the index at 589 nm would be 2.39; the Abbe number would be 9.5; a film's efficiency would be 3.9%.", "HSE06's own gap with the coupling is 1.93 eV, where this spectrum takes 2.07.", "The remaining notes are on the crystal's structure and ground state.", "The crystal's relaxation moved far from the starting structure."]}, "run_times": {"this_property": ["r²SCAN single point (12 atoms, 24 k-points): 12 s on 4 vCPUs (Intel Xeon).", "r²SCAN single point (12 atoms, 108 k-points): 13 s on 16 vCPUs (Intel Xeon).", "r²SCAN single point with band energies, 3 runs (12 atoms, 24 k-points): from 16 s (bands at 82 k-points) to 23 s (bands at 45 k-points) on 16 vCPUs (Intel Xeon), summing to 57 s.", "HSE06 single point with band energies (12 atoms, 36 k-points, bands at 6 k-points): 36 s on 32 vCPUs (Intel Xeon).", "r²SCAN+SOC single point with band energies (12 atoms, 24 k-points, with a search for the band edges over many further k-points): 20 s on 16 vCPUs (Intel Xeon).", "r²SCAN+SOC single point with independent-particle optics (12 atoms, 60 k-points, 480-point k-mesh for the optics, 278 bands): 11 min on 16 vCPUs (Intel Xeon).", "r²SCAN single point with independent-particle optics (12 atoms, 60 k-points, 480-point k-mesh for the optics, 139 bands): 63 s on 16 vCPUs (Intel Xeon).", "r²SCAN single point with independent-particle optics (12 atoms, 36 k-points, 139 bands, k·p interpolation between the k-points): 2.0 min on 4 vCPUs (Intel Xeon).", "Together these used 4.1 vCPU-hours."]}}